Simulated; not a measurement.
{"formula": "LiNb7O12", "space_group": "P2_1/c", "property": "band gap", "method": {"name": "HSE06, without phonons or spin–orbit coupling", "program": "dft", "known_error": "We have no test on such magnets, and in our tests on 44 magnetic insulators of 3d metals HSE06 missed the measured gap by 0.7 eV on average."}, "notes": ["HSE06's band edges were sought on its k-mesh, at points where the ground state's bands lie at or near their edges, and where its own levels pointed to a narrower gap. So a place that symmetry doesn't fix is usually taken from those bands, and is only rough.", "An atomic sphere holds only a third to three quarters of a 4d or 5d ion's spin.", "Coordinates of k are in the reciprocal axes of the conventional cell.", "The remaining notes are on the crystal's structure and ground state.", "r²SCAN can choose the wrong magnetic order, or give one to a crystal that really has none."], "caution": "Some of these results are doubtful; see the notes after them.", "structure": {"cell": {"a": 10.697, "b": 9.539, "c": 10.217, "beta": 104.02}, "sites": [["Li", "4e", 0.4177, 0.0734, 0.0306], ["Nb", "4e", 0.0026, 0.61, 0.6585], ["Nb", "4e", 0.1406, 0.6319, 0.9628], ["Nb", "4e", 0.1568, 0.1249, 0.6164], ["Nb", "4e", 0.2768, 0.1212, 0.4062], ["Nb", "4e", 0.2856, 0.6223, 0.2499], ["Nb", "4e", 0.4082, 0.6246, 0.0394], ["Nb", "4e", 0.4261, 0.1225, 0.6917], ["O", "2a", 0, 0, 0], ["O", "2c", 0, 0, 0.5], ["O", "4e", 0.0071, 0.2295, 0.6767], ["O", "4e", 0.1309, 0.748, 0.128], ["O", "4e", 0.1374, 0.507, 0.7838], ["O", "4e", 0.1414, 0.0092, 0.7881], ["O", "4e", 0.141, 0.2494, 0.9467], ["O", "4e", 0.2768, 0.7531, 0.4138], ["O", "4e", 0.2901, 0.2518, 0.2346], ["O", "4e", 0.4237, 0.0016, 0.8578], ["O", "4e", 0.4201, 0.7487, 0.203], ["O", "4e", 0.4327, 0.2341, 0.5159], ["O", "4e", 0.4298, 0.5021, 0.8665]], "relaxed_in": "r²SCAN", "starting_structure": "a calculated one from the Materials Project"}, "values": {"band_gap_eV": 0.64, "gap_type": "indirect", "valence_top_at": "near k = (0.5, 0, −0.41)", "conduction_bottom_at": "zone-boundary point k = (0, 0.5, 0)", "least_direct_gap_eV": 0.71, "least_direct_gap_at": "near k = (0.33, 0.1, −0.27)", "sizes_of_the_largest_moments_within_atomic_spheres_μB": {"Nb": 0.18}}, "ground_state": {"method": "r²SCAN", "program": "dft", "energy_above_hull_meV_per_atom": 63, "band_gap_eV": 0.22, "magnetic_order": "antiferromagnetic"}, "notes_on_the_results": {"notes": ["HSE06 can hold up moments and open a false gap in a compound of a 4d or 5d metal that is really a metal, as many ruthenates and molybdates are.", "The remaining notes are on the crystal's structure and ground state.", "Against the structure on which the magnetic orders were first compared, the lowest one's relaxation shifts atoms by up to 0.08 Å."]}, "run_times": {"this_property": ["HSE06 single point with band energies (80 atoms, 6 k-points, bands at 3 k-points, spin-polarised): 6.3 min on 32 vCPUs (AMD EPYC).", "PBEsol+U single point (80 atoms, 4 k-points, spin-polarised): 88 s on 4 vCPUs (AMD EPYC).", "HSE06 single point (80 atoms, 6 k-points, spin-polarised): 37 min on 32 vCPUs (AMD EPYC).", "Together these used 23 vCPU-hours."]}}